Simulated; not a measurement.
{"material": "ZrSi on BeTe(001)", "family": "semiconductors under one contact", "design": {"semiconductor": "BeTe", "face": "(001)", "contact": "ZrSi"}, "name": "ZrSi on BeTe(001)", "semiconductor": "BeTe", "semiconductor_face": "(001)", "contact": "ZrSi", "contact_structure": "FeB type", "contact_space_group": "Pnma", "spin": "none, so any magnetic order is left out", "terminating_element": null, "segregated_element": null, "method": "Periodic cells of alternating semiconductor and contact, each with two interfaces and its own orientation of the contact, which takes the strain. The learned potential PET-MAD chose each cell's endings and arrangement. Our DFT code then relaxed all but the semiconductor's middle in r²SCAN (PAW, 480 eV). A barrier joins r²SCAN's Fermi level to the bulk's HSE06 band edges through the electrostatic potential in that middle, with spin–orbit coupling in the valence edge. It and the interface energy are means of the cell's two interfaces. The interface energy is against the bulk semiconductor and the strained contact, whose strain energy is the learned potential's, at the chemical potentials given, which are in the middle of any range that is left free, and against the pure element for any added atoms. That with no reservoir has each cell at the potentials that favour it least, of those that the two crystals allow. A relaxation has settled once its forces are under 0.12 eV/Å and the next step promises under 0.03 eV, or once they are under 0.35 eV/Å and two steps have gained under 0.03 eV.", "check_against_measurements": {"summary": "The calculated electron barriers were compared with 84 published values, for cleanly laid metals and a few silicides on 16 semiconductors, and their difference between two semiconductors under one contact was 0.42 eV off (root mean square), or 0.38 eV without two partly finished cases. Diamond, SiC, GaN and ZnO were then set aside, as their barriers had been 0.6 to 1.2 eV off in separate checks of changing the contact, and on the other eleven it was 0.30 eV off, against 0.58 eV for predicting none, with barriers that were 0.16 eV too low on average, and nearly 0.4 eV on ZnS, ZnTe and CdTe. The difference between two contacts on one III–V crystal was worse than predicting none, and so was that between two nitrides or other such compounds on Si or Ge. On Ge, counting a later comparison, six of the seven contacts that were calculated under 0.35 eV measure 0.49 to 0.60. The ordered alloys, InAs, GaSb, AlSb, AlP, BP, BAs, BeTe, CdSe, the polar faces of CdS, compound contacts on any of these but Si and Ge, hole barriers, interface energies and the effect of changing the face are unchecked.", "properties": {"electron barrier": {"bar": "missed, with an error in a change of 0.42 eV, against a bar of 0.40 and 1.50 for predicting no change, once two partly finished cases are counted", "least_change_taken_as_resolved": "0.45 eV"}}, "failed": {"a barrier's change between two contacts on one III–V crystal": "an error in a change of 0.22 eV, against a bar of 0.40 and 0.17 for predicting no change", "a barrier's change between two nitrides or other such compounds on Si or Ge": "an error in a change of 0.36 eV, against a bar of 0.40 and 0.26 for predicting no change"}}, "notes": ["every interface is clean and at 0 K; the search lets the outer 3 to 4 Å of each crystal mix, which for a reactive metal can take up most or all of the contact, as that may be only 11 Å thick", "the search is short and can miss the lowest arrangement, and the barriers have no image lowering or band bending", "the k-mesh is shifted to leave out the zone's centre, so states at a band's very edge aren't sampled; a negative barrier means that the Fermi level lies in the band, and its size is rough", "VASP supplied the band edges' small steps from the k-mesh to the true extrema, and the spin–orbit shift"], "caution": "Some of these results are doubtful; see the notes after them.", "electron_barrier_eV": 1.55, "hole_barrier_eV": 0.85, "hse06_band_gap_eV": 2.41, "interface_energy_J_per_m2": 1.14, "interface_energy_with_no_reservoir_J_per_m2": 2.03, "values_are": "means over the cells", "cells_without_a_result": 0, "barrier_standard_error_eV": 0.25, "barrier_standard_error_is": "from the difference between a cell's two interfaces", "chemical_potentials_against_the_elements_eV": {"Be": -0.47, "Te": -0.47, "Zr": -0.99, "Si": -0.99}, "cells": [{"contact_face": "(100)", "contact_strains_percent": [1.0, -5.6], "area_angstrom2": 96.1, "formula": "Be48Si40Te54Zr47", "electron_barrier_eV": 1.45, "hole_barrier_eV": 0.96, "interface_energy_J_per_m2": 1.22, "rough_electron_barriers_at_the_semiconductors_upper_and_lower_faces_from_the_field_in_its_middle_eV": [1.62, 1.27], "k_mesh": [4, 4, 1], "largest_force_eV_per_angstrom": 0.117, "relaxation_settled": true, "thickest_mixed_layer_angstrom": 0.7, "contact_atoms": 87, "contact_atoms_over_3.6_angstrom_from_the_semiconductors": 66, "structure_from_the_learned_potential": {"lattice_angstrom": [[4.002, 8.005, 0.0], [-8.005, 8.005, 0.0], [2.294, -0.489, 41.486]], "species": ["Si", "Si", "Si", "Si", "Si", "Si", "Si", "Si", "Si", "Si", "Zr", "Zr", "Zr", "Zr", "Zr", "Zr", "Zr", "Zr", "Te", "Te", "Te", "Te", "Te", "Te", "Be", "Be", "Be", "Be", "Be", "Be", "Te", "Te", "Te", "Te", "Te", "Te", "Be", "Be", "Be", "Be", "Be", "Be", "Te", "Te", "Te", "Te", "Te", "Te", "Be", "Be", "Be", "Be", "Be", "Be", "Te", "Te", "Te", "Te", "Te", "Te", "Be", "Be", "Be", "Be", "Be", "Be", "Te", "Te", "Te", "Te", "Te", "Te", "Be", "Be", "Be", "Be", "Be", "Be", "Te", "Te", "Te", "Te", "Te", "Te", "Be", "Be", "Be", "Be", "Be", "Be", "Te", "Te", "Te", "Te", "Te", "Te", "Be", "Be", "Be", "Be", "Be", "Be", "Te", "Te", "Te", "Te", "Te", "Te", "Be", "Be", "Be", "Be", "Be", "Te", "Te", "Te", "Te", "Te", "Te", "Zr", "Zr", "Zr", "Zr", "Be", "Zr", "Zr", "Zr", "Zr", "Zr", "Si", "Si", "Si", "Si", "Si", "Si", "Si", "Si", "Si", "Si", "Zr", "Zr", "Zr", "Zr", "Zr", "Zr", "Zr", "Zr", "Zr", "Zr", "Si", "Si", "Si", "Si", "Si", "Si", "Si", "Si", "Si", "Si", "Zr", "Zr", "Zr", "Zr", "Zr", "Zr", "Zr", "Zr", "Zr", "Zr", "Si", "Si", "Si", "Si", "Si", "Si", "Si", "Si", "Si", "Si", "Zr", "Zr", "Zr", "Zr", "Zr", "Zr", "Zr", "Zr", "Zr", "Zr"], "cartesian_positions_angstrom": [[-3.812, 5.532, -15.462], [2.65, 8.754, -15.414], [-0.594, 7.134, -15.406], [-2.872, 12.002, -15.424], [-6.165, 10.34, -15.393], [0.331, 9.27, -14.837], [-0.391, 2.907, -14.814], [-5.105, 12.486, -14.816], [-2.91, 7.616, -14.831], [-5.994, 6.068, -14.692], [-3.924, 9.992, -14.07], [1.661, 6.8, -13.887], [-1.644, 5.161, -13.872], [-7.284, 8.371, -13.737], [-0.707, 11.651, -13.726], [1.99, 10.01, -12.976], [1.339, 3.648, -12.906], [-1.266, 8.328, -12.929], [-4.049, 14.025, -11.702], [-3.914, 5.983, -11.662], [0.02, 5.978, -11.45], [-4.029, 10.034, -11.267], [0.113, 1.752, -11.085], [-0.132, 10.237, -11.07], [-5.986, 6.002, -10.158], [2.174, 6.04, -10.007], [-2.158, 5.957, -9.98], [1.99, 10.007, -9.805], [-5.888, 9.973, -9.714], [-2.149, 10.05, -9.713], [1.979, 7.968, -8.51], [-5.971, 7.898, -8.51], [-1.966, 4.03, -8.496], [-2.034, 12.117, -8.505], [2.041, 4.059, -8.498], [-2.035, 7.954, -8.496], [-3.995, 15.987, -7.094], [-4.007, 4.025, -7.093], [-0.019, 7.981, -7.073], [0.03, 4.031, -7.068], [-3.998, 12.052, -7.043], [-4.009, 7.958, -7.046], [0.01, 1.999, -5.699], [0.0, 6.006, -5.655], [-0.006, 10.01, -5.699], [-3.997, 5.982, -5.643], [-4.0, 10.003, -5.686], [-4.006, 14.027, -5.644], [-2.001, 14.008, -4.245], [-6.004, 10.006, -4.245], [2.001, 6.004, -4.245], [-2.001, 2.001, -4.245], [-2.001, 6.004, -4.245], [-2.001, 10.006, -4.245], [-6.004, 8.005, -2.83], [-6.004, 12.007, -2.83], [2.001, 8.005, -2.83], [-2.001, 4.002, -2.83], [-2.001, 8.005, -2.83], [-2.001, 12.007, -2.83], [-4.002, 4.002, -1.415], [-4.002, 8.005, -1.415], [-4.002, 12.007, -1.415], [0.0, 0.0, -1.415], [0.0, 4.002, -1.415], [0.0, 8.005, -1.415], [-4.002, 6.004, 0.0], [-4.002, 10.006, 0.0], [-4.002, 14.008, 0.0], [0.0, 2.001, 0.0], [0.0, 6.004, 0.0], [0.0, 10.006, 0.0], [-2.001, 2.001, 1.415], [-2.001, 6.004, 1.415], [-2.001, 10.006, 1.415], [-6.004, 6.004, 1.415], [-6.004, 10.006, 1.415], [2.001, 6.004, 1.415], [-2.001, 4.002, 2.83], [-2.001, 8.005, 2.83], [-2.001, 12.007, 2.83], [-6.004, 8.005, 2.83], [-6.004, 12.007, 2.83], [2.001, 8.005, 2.83], [0.0, 0.0, 4.245], [0.0, 4.002, 4.245], [0.0, 8.005, 4.245], [-4.002, 4.002, 4.245], [-4.002, 8.005, 4.245], [-4.002, 12.007, 4.245], [-0.005, 1.99, 5.688], [0.025, 6.001, 5.636], [0.002, 10.012, 5.678], [-4.02, 6.004, 5.652], [-4.011, 10.007, 5.671], [-4.01, 14.015, 5.655], [-1.98, 6.014, 6.967], [-6.027, 6.106, 7.074], [-2.009, 10.049, 7.065], [1.998, 6.068, 7.088], [1.988, 9.899, 7.127], [-6.001, 9.91, 7.111], [-1.992, 4.07, 8.45], [-2.065, 12.105, 8.501], [-5.974, 11.988, 8.493], [-1.971, 7.971, 8.421], [2.101, 7.94, 8.587], [-6.11, 7.974, 8.61], [0.055, 8.108, 9.718], [-4.025, 4.156, 9.77], [0.012, 3.72, 9.698], [-4.022, 8.181, 9.562], [-4.018, 11.924, 9.957], [0.029, 10.15, 10.958], [-3.835, 9.81, 11.312], [-0.117, 2.346, 11.584], [-3.962, 5.588, 11.856], [-4.604, 13.263, 11.925], [-0.313, 6.928, 11.949], [-1.62, 9.441, 13.227], [0.775, 4.634, 13.262], [-2.503, 3.107, 13.237], [-4.944, 7.954, 13.3], [-4.113, 14.536, 13.917], [-4.443, 11.137, 14.167], [-2.112, 6.266, 14.188], [-1.344, 12.689, 14.289], [1.174, 7.878, 14.329], [0.326, 1.457, 14.322], [-0.128, 10.389, 15.191], [-0.923, 4.008, 15.193], [-3.339, 8.804, 15.188], [2.27, 5.572, 15.236], [-6.505, 7.171, 15.249], [-1.067, 8.24, 15.769], [1.355, 3.439, 15.77], [-4.256, 6.657, 15.782], [-1.857, 1.877, 15.786], [-3.483, 13.048, 15.84], [0.095, 5.937, 16.776], [-2.305, 10.732, 16.763], [3.296, 7.544, 16.792], [-3.109, 4.34, 16.764], [-5.497, 9.15, 16.777], [-0.297, 2.732, 17.828], [-2.701, 7.538, 17.83], [-5.116, 12.335, 17.847], [0.497, 9.133, 17.821], [-5.9, 5.936, 17.837], [-1.46, 5.049, 18.814], [-3.861, 9.858, 18.818], [1.739, 6.651, 18.824], [-0.661, 11.454, 18.81], [-7.06, 8.254, 18.822], [-6.121, 10.366, 19.426], [-0.517, 7.167, 19.418], [-2.918, 11.968, 19.42], [2.685, 8.769, 19.418], [-3.716, 5.564, 19.414], [0.727, 4.68, 20.396], [-1.675, 9.482, 20.388], [-4.077, 14.287, 20.396], [-2.476, 3.078, 20.39], [-4.876, 7.884, 20.392], [0.326, 1.481, 21.466], [-2.076, 6.282, 21.454], [-4.476, 11.088, 21.465], [1.128, 7.882, 21.463], [-1.277, 12.687, 21.454], [-0.912, 3.961, 22.428], [-3.318, 8.776, 22.436], [2.29, 5.565, 22.441], [-0.12, 10.364, 22.428], [-6.526, 7.17, 22.438], [1.344, 3.456, 23.053], [-1.062, 8.248, 23.036], [-3.453, 13.054, 23.05], [-1.861, 1.854, 23.041], [-4.268, 6.66, 23.018], [0.096, 5.931, 24.012], [-2.29, 10.738, 24.036], [3.296, 7.532, 24.037], [-3.111, 4.354, 23.971], [-5.506, 9.146, 24.026], [-0.304, 2.734, 25.101], [-2.733, 7.536, 25.05], [-5.092, 12.354, 25.102], [0.498, 9.132, 25.066], [-5.883, 5.961, 25.065]]}, "structure_relaxed_in_r2scan": {"lattice_angstrom": [[4.002, 8.005, 0.0], [-8.005, 8.005, 0.0], [2.293, -0.499, 41.472]], "species": ["Si", "Si", "Si", "Si", "Si", "Si", "Si", "Si", "Si", "Si", "Zr", "Zr", "Zr", "Zr", "Zr", "Zr", "Zr", "Zr", "Te", "Te", "Te", "Te", "Te", "Te", "Be", "Be", "Be", "Be", "Be", "Be", "Te", "Te", "Te", "Te", "Te", "Te", "Be", "Be", "Be", "Be", "Be", "Be", "Te", "Te", "Te", "Te", "Te", "Te", "Be", "Be", "Be", "Be", "Be", "Be", "Te", "Te", "Te", "Te", "Te", "Te", "Be", "Be", "Be", "Be", "Be", "Be", "Te", "Te", "Te", "Te", "Te", "Te", "Be", "Be", "Be", "Be", "Be", "Be", "Te", "Te", "Te", "Te", "Te", "Te", "Be", "Be", "Be", "Be", "Be", "Be", "Te", "Te", "Te", "Te", "Te", "Te", "Be", "Be", "Be", "Be", "Be", "Be", "Te", "Te", "Te", "Te", "Te", "Te", "Be", "Be", "Be", "Be", "Be", "Te", "Te", "Te", "Te", "Te", "Te", "Zr", "Zr", "Zr", "Zr", "Be", "Zr", "Zr", "Zr", "Zr", "Zr", "Si", "Si", "Si", "Si", "Si", "Si", "Si", "Si", "Si", "Si", "Zr", "Zr", "Zr", "Zr", "Zr", "Zr", "Zr", "Zr", "Zr", "Zr", "Si", "Si", "Si", "Si", "Si", "Si", "Si", "Si", "Si", "Si", "Zr", "Zr", "Zr", "Zr", "Zr", "Zr", "Zr", "Zr", "Zr", "Zr", "Si", "Si", "Si", "Si", "Si", "Si", "Si", "Si", "Si", "Si", "Zr", "Zr", "Zr", "Zr", "Zr", "Zr", "Zr", "Zr", "Zr", "Zr"], "cartesian_positions_angstrom": [[-3.809, 5.521, -15.474], [2.675, 8.752, -15.451], [-0.591, 7.129, -15.433], [-2.872, 11.98, -15.428], [-6.15, 10.336, -15.406], [0.354, 9.274, -14.882], [-0.396, 2.897, -14.873], [-5.093, 12.496, -14.814], [-2.906, 7.587, -14.806], [-5.995, 6.053, -14.687], [-3.932, 9.974, -14.065], [1.683, 6.826, -13.923], [-1.629, 5.134, -13.921], [-7.288, 8.353, -13.706], [-0.706, 11.642, -13.697], [2.003, 10.016, -13.003], [1.263, 3.641, -12.964], [-1.205, 8.368, -12.972], [-4.041, 14.022, -11.642], [-3.975, 5.994, -11.6], [0.002, 5.984, -11.482], [-4.001, 10.022, -11.245], [0.116, 1.756, -11.084], [-0.115, 10.247, -11.068], [-5.994, 6.001, -10.126], [2.144, 6.049, -10.027], [-2.147, 5.959, -10.011], [2.002, 10.005, -9.797], [-5.871, 9.972, -9.722], [-2.14, 10.05, -9.709], [1.971, 7.968, -8.495], [-5.976, 7.915, -8.482], [-1.968, 4.035, -8.49], [-2.035, 12.102, -8.472], [2.03, 4.064, -8.497], [-2.026, 7.948, -8.495], [-3.996, 15.993, -7.088], [-4.008, 4.02, -7.086], [-0.025, 7.978, -7.074], [0.029, 4.03, -7.073], [-4.007, 12.046, -7.044], [-4.0, 7.966, -7.05], [0.006, 2.003, -5.684], [0.0, 6.004, -5.644], [-0.006, 10.004, -5.683], [-3.996, 5.989, -5.638], [-4.003, 10.005, -5.67], [-4.01, 14.025, -5.636], [-2.001, 14.008, -4.245], [-6.004, 10.006, -4.245], [2.001, 6.004, -4.245], [-2.001, 2.001, -4.245], [-2.001, 6.004, -4.245], [-2.001, 10.006, -4.245], [-6.004, 8.005, -2.83], [-6.004, 12.007, -2.83], [2.001, 8.005, -2.83], [-2.001, 4.002, -2.83], [-2.001, 8.005, -2.83], [-2.001, 12.007, -2.83], [-4.002, 4.002, -1.415], [-4.002, 8.005, -1.415], [-4.002, 12.007, -1.415], [0.0, 0.0, -1.415], [0.0, 4.002, -1.415], [0.0, 8.005, -1.415], [-4.002, 6.004, 0.0], [-4.002, 10.006, 0.0], [-4.002, 14.008, 0.0], [0.0, 2.001, 0.0], [0.0, 6.004, 0.0], [0.0, 10.006, 0.0], [-2.001, 2.001, 1.415], [-2.001, 6.004, 1.415], [-2.001, 10.006, 1.415], [-6.004, 6.004, 1.415], [-6.004, 10.006, 1.415], [2.001, 6.004, 1.415], [-2.001, 4.002, 2.83], [-2.001, 8.005, 2.83], [-2.001, 12.007, 2.83], [-6.004, 8.005, 2.83], [-6.004, 12.007, 2.83], [2.001, 8.005, 2.83], [0.0, 0.0, 4.245], [0.0, 4.002, 4.245], [0.0, 8.005, 4.245], [-4.002, 4.002, 4.245], [-4.002, 8.005, 4.245], [-4.002, 12.007, 4.245], [-0.004, 1.992, 5.683], [0.027, 6.0, 5.633], [0.003, 10.014, 5.676], [-4.016, 6.004, 5.648], [-4.008, 10.008, 5.668], [-4.012, 14.016, 5.647], [-1.977, 6.015, 6.982], [-6.025, 6.104, 7.07], [-2.005, 10.052, 7.073], [2.001, 6.055, 7.093], [1.991, 9.91, 7.129], [-5.999, 9.923, 7.112], [-1.987, 4.079, 8.457], [-2.056, 12.112, 8.49], [-5.982, 11.983, 8.506], [-1.97, 7.974, 8.434], [2.097, 7.941, 8.565], [-6.097, 7.984, 8.59], [0.065, 8.12, 9.74], [-4.022, 4.158, 9.791], [0.006, 3.765, 9.755], [-4.018, 8.177, 9.603], [-4.01, 11.923, 9.952], [0.042, 10.154, 10.937], [-3.822, 9.828, 11.341], [-0.147, 2.336, 11.602], [-3.971, 5.585, 11.886], [-4.603, 13.271, 11.916], [-0.309, 6.913, 11.969], [-1.593, 9.473, 13.242], [0.764, 4.609, 13.244], [-2.512, 3.076, 13.251], [-4.901, 7.953, 13.307], [-4.168, 14.564, 13.903], [-4.406, 11.139, 14.15], [-2.114, 6.292, 14.205], [-1.346, 12.671, 14.318], [1.18, 7.878, 14.346], [0.325, 1.456, 14.372], [-0.121, 10.373, 15.215], [-0.914, 4.006, 15.192], [-3.317, 8.795, 15.196], [2.272, 5.563, 15.228], [-6.509, 7.157, 15.22], [-1.05, 8.242, 15.802], [1.369, 3.429, 15.773], [-4.264, 6.656, 15.798], [-1.854, 1.889, 15.81], [-3.482, 13.049, 15.855], [0.11, 5.929, 16.765], [-2.299, 10.734, 16.778], [3.296, 7.546, 16.785], [-3.102, 4.333, 16.754], [-5.497, 9.14, 16.764], [-0.288, 2.732, 17.846], [-2.69, 7.531, 17.839], [-5.115, 12.33, 17.864], [0.51, 9.136, 17.844], [-5.9, 5.932, 17.855], [-1.458, 5.048, 18.798], [-3.861, 9.856, 18.806], [1.742, 6.65, 18.812], [-0.657, 11.459, 18.803], [-7.057, 8.252, 18.807], [-6.121, 10.368, 19.43], [-0.517, 7.169, 19.416], [-2.919, 11.971, 19.424], [2.688, 8.775, 19.421], [-3.718, 5.572, 19.415], [0.727, 4.685, 20.378], [-1.677, 9.487, 20.36], [-4.081, 14.288, 20.376], [-2.479, 3.083, 20.375], [-4.882, 7.897, 20.378], [0.32, 1.486, 21.457], [-2.078, 6.288, 21.446], [-4.477, 11.095, 21.452], [1.12, 7.887, 21.446], [-1.277, 12.698, 21.445], [-0.915, 3.96, 22.397], [-3.31, 8.783, 22.41], [2.284, 5.57, 22.419], [-0.121, 10.366, 22.397], [-6.522, 7.171, 22.411], [1.346, 3.453, 23.035], [-1.055, 8.249, 23.019], [-3.455, 13.055, 23.027], [-1.865, 1.85, 23.025], [-4.262, 6.664, 23.003], [0.09, 5.925, 23.969], [-2.288, 10.748, 23.992], [3.309, 7.528, 24.001], [-3.115, 4.342, 23.937], [-5.494, 9.141, 23.98], [-0.301, 2.725, 25.056], [-2.715, 7.527, 25.018], [-5.074, 12.336, 25.07], [0.499, 9.119, 25.045], [-5.874, 5.938, 25.011]]}}, {"contact_face": "(100)", "contact_strains_percent": [6.5, -0.5], "area_angstrom2": 64.1, "formula": "Be32Si24Te36Zr30", "electron_barrier_eV": 1.66, "hole_barrier_eV": 0.75, "interface_energy_J_per_m2": 1.05, "rough_electron_barriers_at_the_semiconductors_upper_and_lower_faces_from_the_field_in_its_middle_eV": [1.2, 2.12], "k_mesh": [6, 2, 1], "largest_force_eV_per_angstrom": 0.065, "relaxation_settled": true, "thickest_mixed_layer_angstrom": 0.0, "contact_atoms": 54, "contact_atoms_over_3.6_angstrom_from_the_semiconductors": 41, "structure_from_the_learned_potential": {"lattice_angstrom": [[4.002, 4.002, 0.0], [-8.005, 8.005, 0.0], [3.069, -2.849, 41.184]], "species": ["Si", "Si", "Si", "Si", "Si", "Si", "Zr", "Zr", "Zr", "Zr", "Zr", "Zr", "Be", "Te", "Te", "Te", "Te", "Be", "Be", "Be", "Te", "Te", "Te", "Te", "Be", "Be", "Be", "Be", "Te", "Te", "Te", "Te", "Be", "Be", "Be", "Be", "Te", "Te", "Te", "Te", "Be", "Be", "Be", "Be", "Te", "Te", "Te", "Te", "Be", "Be", "Be", "Be", "Te", "Te", "Te", "Te", "Be", "Be", "Be", "Be", "Te", "Te", "Te", "Te", "Be", "Be", "Be", "Be", "Te", "Te", "Te", "Te", "Be", "Be", "Be", "Be", "Te", "Te", "Te", "Te", "Zr", "Zr", "Zr", "Zr", "Zr", "Zr", "Si", "Si", "Si", "Si", "Si", "Si", "Zr", "Zr", "Zr", "Zr", "Zr", "Zr", "Si", "Si", "Si", "Si", "Si", "Si", "Zr", "Zr", "Zr", "Zr", "Zr", "Zr", "Si", "Si", "Si", "Si", "Si", "Si", "Zr", "Zr", "Zr", "Zr", "Zr", "Zr"], "cartesian_positions_angstrom": [[-3.446, 9.145, -15.675], [-0.77, 6.432, -15.654], [1.807, 3.702, -15.58], [-1.028, 8.86, -15.222], [-3.744, 11.541, -15.047], [1.644, 6.156, -15.0], [-3.087, 6.848, -14.29], [-5.734, 9.392, -14.171], [-0.5, 4.158, -14.064], [-2.252, 10.156, -13.307], [0.24, 7.66, -13.252], [2.679, 4.488, -13.037], [-1.77, 5.709, -12.41], [0.558, 2.296, -11.904], [-3.954, 5.961, -11.41], [-4.123, 10.234, -11.238], [0.242, 5.756, -11.18], [-6.037, 6.059, -9.893], [-1.828, 5.918, -9.723], [1.953, 2.096, -9.714], [-1.97, 8.034, -8.551], [-6.034, 8.016, -8.5], [-1.984, 3.921, -8.524], [1.99, 4.065, -8.45], [-3.924, 4.022, -7.094], [-3.991, 8.011, -7.091], [-0.009, 4.001, -7.083], [3.934, 3.984, -7.05], [-0.001, 1.995, -5.648], [-0.006, 6.018, -5.66], [-4.002, 6.015, -5.675], [-3.992, 9.989, -5.656], [-6.004, 6.004, -4.245], [2.001, 2.001, -4.245], [2.001, 6.004, -4.245], [-2.001, 6.004, -4.245], [-6.004, 8.005, -2.83], [2.001, 4.002, -2.83], [-2.001, 4.002, -2.83], [-2.001, 8.005, -2.83], [0.0, 8.005, -1.415], [-4.002, 8.005, -1.415], [0.0, 0.0, -1.415], [0.0, 4.002, -1.415], [-4.002, 6.004, 0.0], [-4.002, 10.006, 0.0], [0.0, 2.001, 0.0], [0.0, 6.004, 0.0], [2.001, 6.004, 1.415], [-2.001, 6.004, 1.415], [-2.001, 10.006, 1.415], [2.001, 2.001, 1.415], [-2.001, 4.002, 2.83], [-2.001, 8.005, 2.83], [-6.004, 8.005, 2.83], [2.001, 4.002, 2.83], [0.0, 0.0, 4.245], [0.0, 4.002, 4.245], [-4.002, 4.002, 4.245], [-4.002, 8.005, 4.245], [-0.02, 2.005, 5.678], [0.018, 5.998, 5.676], [-3.993, 5.987, 5.662], [-4.012, 10.02, 5.659], [-2.004, 10.004, 7.043], [1.986, 2.037, 7.053], [-1.985, 5.968, 7.056], [-2.006, 2.001, 7.12], [-5.979, 8.037, 8.425], [-2.026, 7.968, 8.432], [1.962, 3.998, 8.57], [-1.971, 4.003, 8.573], [-7.957, 7.972, 9.792], [-4.055, 4.056, 9.808], [-4.01, 7.996, 9.884], [-0.005, 3.992, 10.075], [-3.738, 10.036, 11.236], [-4.266, 5.974, 11.292], [-0.121, 6.181, 11.406], [0.11, 1.8, 11.441], [-5.533, 9.355, 13.23], [-2.414, 6.67, 13.253], [0.041, 4.011, 13.292], [-2.018, 9.977, 13.978], [3.236, 4.606, 14.211], [0.716, 7.28, 14.211], [-3.958, 8.05, 14.975], [1.344, 2.679, 15.172], [-1.266, 5.33, 15.168], [-3.731, 5.606, 15.55], [-6.452, 8.192, 15.585], [-1.064, 2.889, 15.656], [1.002, 4.969, 16.603], [-1.676, 7.665, 16.519], [-4.353, 10.274, 16.544], [0.312, 1.594, 17.639], [-2.373, 4.298, 17.622], [-5.014, 6.959, 17.577], [2.285, 3.568, 18.569], [-0.403, 6.266, 18.561], [-3.065, 8.91, 18.535], [-1.987, 1.995, 19.143], [-4.667, 4.667, 19.114], [-7.317, 7.304, 19.121], [-0.026, 3.952, 20.054], [-2.714, 6.616, 20.045], [-5.364, 9.261, 20.045], [3.32, 4.602, 21.111], [0.63, 7.294, 21.112], [-2.04, 9.935, 21.113], [1.362, 2.642, 22.031], [-1.33, 5.338, 22.032], [-3.995, 7.988, 22.041], [-1.05, 2.923, 22.598], [-3.745, 5.596, 22.615], [-6.388, 8.232, 22.614], [0.984, 4.952, 23.508], [-1.703, 7.648, 23.556], [-4.337, 10.281, 23.564], [0.347, 1.604, 24.583], [-2.354, 4.329, 24.591], [-5.036, 6.949, 24.635]]}, "structure_relaxed_in_r2scan": {"lattice_angstrom": [[4.002, 4.002, 0.0], [-8.005, 8.005, 0.0], [3.064, -2.826, 41.098]], "species": ["Si", "Si", "Si", "Si", "Si", "Si", "Zr", "Zr", "Zr", "Zr", "Zr", "Zr", "Be", "Te", "Te", "Te", "Te", "Be", "Be", "Be", "Te", "Te", "Te", "Te", "Be", "Be", "Be", "Be", "Te", "Te", "Te", "Te", "Be", "Be", "Be", "Be", "Te", "Te", "Te", "Te", "Be", "Be", "Be", "Be", "Te", "Te", "Te", "Te", "Be", "Be", "Be", "Be", "Te", "Te", "Te", "Te", "Be", "Be", "Be", "Be", "Te", "Te", "Te", "Te", "Be", "Be", "Be", "Be", "Te", "Te", "Te", "Te", "Be", "Be", "Be", "Be", "Te", "Te", "Te", "Te", "Zr", "Zr", "Zr", "Zr", "Zr", "Zr", "Si", "Si", "Si", "Si", "Si", "Si", "Zr", "Zr", "Zr", "Zr", "Zr", "Zr", "Si", "Si", "Si", "Si", "Si", "Si", "Zr", "Zr", "Zr", "Zr", "Zr", "Zr", "Si", "Si", "Si", "Si", "Si", "Si", "Zr", "Zr", "Zr", "Zr", "Zr", "Zr"], "cartesian_positions_angstrom": [[-3.426, 9.14, -15.654], [-0.756, 6.42, -15.64], [1.825, 3.683, -15.564], [-1.048, 8.817, -15.232], [-3.744, 11.501, -15.025], [1.631, 6.134, -14.999], [-3.101, 6.818, -14.319], [-5.723, 9.35, -14.188], [-0.505, 4.145, -14.098], [-2.244, 10.104, -13.287], [0.239, 7.67, -13.241], [2.676, 4.513, -13.032], [-1.783, 5.73, -12.406], [0.58, 2.317, -11.949], [-3.955, 6.026, -11.431], [-4.108, 10.228, -11.224], [0.229, 5.78, -11.16], [-6.041, 6.062, -9.885], [-1.839, 5.928, -9.708], [1.96, 2.095, -9.735], [-1.976, 8.04, -8.537], [-6.035, 8.026, -8.492], [-1.99, 3.921, -8.51], [1.98, 4.06, -8.446], [-3.93, 4.024, -7.083], [-3.997, 8.019, -7.082], [-0.011, 4.001, -7.074], [3.931, 3.986, -7.05], [-0.005, 1.996, -5.643], [-0.004, 6.018, -5.654], [-4.003, 6.019, -5.668], [-3.993, 9.997, -5.649], [-6.004, 6.004, -4.245], [2.001, 2.001, -4.245], [2.001, 6.004, -4.245], [-2.001, 6.004, -4.245], [-6.004, 8.005, -2.83], [2.001, 4.002, -2.83], [-2.001, 4.002, -2.83], [-2.001, 8.005, -2.83], [0.0, 8.005, -1.415], [-4.002, 8.005, -1.415], [0.0, 0.0, -1.415], [0.0, 4.002, -1.415], [-4.002, 6.004, 0.0], [-4.002, 10.006, 0.0], [0.0, 2.001, 0.0], [0.0, 6.004, 0.0], [2.001, 6.004, 1.415], [-2.001, 6.004, 1.415], [-2.001, 10.006, 1.415], [2.001, 2.001, 1.415], [-2.001, 4.002, 2.83], [-2.001, 8.005, 2.83], [-6.004, 8.005, 2.83], [2.001, 4.002, 2.83], [0.0, 0.0, 4.245], [0.0, 4.002, 4.245], [-4.002, 4.002, 4.245], [-4.002, 8.005, 4.245], [-0.018, 2.008, 5.679], [0.02, 5.996, 5.677], [-3.991, 5.988, 5.655], [-4.01, 10.021, 5.653], [-2.0, 10.007, 7.037], [1.989, 2.042, 7.058], [-1.983, 5.964, 7.06], [-2.002, 2.002, 7.131], [-5.977, 8.042, 8.409], [-2.018, 7.97, 8.413], [1.974, 4.003, 8.587], [-1.967, 4.003, 8.588], [-7.932, 7.964, 9.81], [-4.064, 4.059, 9.818], [-3.999, 8.003, 9.851], [0.003, 3.986, 10.098], [-3.741, 10.008, 11.211], [-4.25, 6.011, 11.235], [-0.098, 6.221, 11.469], [0.1, 1.777, 11.471], [-5.518, 9.406, 13.239], [-2.436, 6.628, 13.249], [0.026, 4.0, 13.316], [-2.004, 9.995, 13.993], [3.24, 4.637, 14.281], [0.668, 7.214, 14.318], [-3.964, 8.029, 15.01], [1.342, 2.675, 15.199], [-1.308, 5.303, 15.206], [-3.725, 5.599, 15.574], [-6.432, 8.213, 15.597], [-1.056, 2.907, 15.695], [0.987, 4.957, 16.629], [-1.677, 7.656, 16.552], [-4.356, 10.276, 16.554], [0.314, 1.594, 17.668], [-2.378, 4.292, 17.656], [-5.026, 6.951, 17.599], [2.298, 3.58, 18.578], [-0.396, 6.272, 18.578], [-3.059, 8.924, 18.54], [-1.984, 1.994, 19.131], [-4.667, 4.667, 19.11], [-7.312, 7.31, 19.114], [-0.011, 3.968, 20.038], [-2.704, 6.633, 20.027], [-5.346, 9.279, 20.028], [3.329, 4.619, 21.105], [0.646, 7.313, 21.101], [-2.026, 9.956, 21.108], [1.358, 2.648, 22.002], [-1.323, 5.34, 22.003], [-3.995, 7.99, 22.018], [-1.049, 2.931, 22.559], [-3.731, 5.604, 22.575], [-6.378, 8.249, 22.572], [0.979, 4.952, 23.439], [-1.704, 7.637, 23.489], [-4.35, 10.28, 23.49], [0.344, 1.6, 24.524], [-2.362, 4.33, 24.54], [-5.041, 6.937, 24.584]]}}], "notes_on_the_results": {"notes": ["in cells 1 and 2 the two interfaces together are rich in the semiconductor's anions, as the search could choose among a face's endings and add atoms; a real contact with fewer to draw on could have another barrier", "the search could add or remove atoms at the chemical potentials given, as if from a reservoir, and the interface energy includes what that gained; had the two crystals been their only source, with pure elements left over, the same cells would give 2.03 J/m², or less if those elements reacted in turn"]}, "run_times": ["structure search with the learned potential PET-MAD, 2 runs (122 to 189 atoms): 565 to 603 s each on 16 vCPUs (Intel Xeon).", "r²SCAN relaxation in our DFT code, 2 runs (122 to 189 atoms): 114 to 276 s each on 16 vCPUs (AMD EPYC).", "r²SCAN single point in our DFT code (189 atoms): 579 s on 60 vCPUs (AMD EPYC).", "r²SCAN single point in our DFT code (122 atoms): 139 s on 16 vCPUs (AMD EPYC)."]}